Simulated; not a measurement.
{"formula": "Li3Sc2(PO4)3", "space_group": "P2_1/c", "property": "Bader charges", "method": {"name": "r²SCAN, with Bader's analysis of the density", "program": "our DFT code", "known_error": "In our tests on over 100 crystals, our DFT code's and VASP's mean charges of an element differed by 0.01 e in the median, and by about 0.3 e at most, in perchlorates, where our DFT code's match a calculation with all the electrons."}, "notes": ["Sites are numbered by element in the order of the structure's list, and are given only where an element's atoms differ by 0.05 e or more.", "A Bader charge is not an oxidation state: in a salt it's usually smaller, and in an alloy it also counts how the atoms share the space.", "Our own script averages the atoms' charges, and gives any maximum of the density on a bond between two like atoms of a non-metal or metalloid to those atoms.", "The remaining notes are on the crystal's structure and ground state.", "The gap in r²SCAN is typically 20 to 30% too narrow, by our tests."], "values": {"mean_charges_e": {"Li": 0.91, "Sc": 2.2, "P": 3.9, "O": -1.57}, "charges_of_unlike_sites_e": {"O1": -1.57, "O2": -1.57, "O3": -1.6, "O4": -1.59, "O5": -1.53, "O6": -1.57, "O7": -1.57, "O8": -1.54, "O9": -1.53, "O10": -1.59, "O11": -1.59, "O12": -1.59}, "mean_basin_volumes_Å3": {"Li": 3.4, "Sc": 8.4, "P": 2.8, "O": 16.7}}, "structure": {"cell": {"a": 8.876, "b": 8.803, "c": 15.15, "beta": 126.01}, "sites": [["Li", "4e", 0.1102, 0.2308, 0.3211], ["Li", "4e", 0.2745, 0.0837, 0.1998], ["Li", "4e", 0.3337, 0.7053, 0.2572], ["Sc", "4e", 0.1487, 0.5473, 0.3929], ["Sc", "4e", 0.3521, 0.5345, 0.1067], ["P", "4e", 0.027, 0.2454, 0.9899], ["P", "4e", 0.2465, 0.5962, 0.8475], ["P", "4e", 0.4465, 0.1151, 0.8464], ["O", "4e", 0.028, 0.1369, 0.0701], ["O", "4e", 0.0949, 0.1637, 0.9295], ["O", "4e", 0.1133, 0.0289, 0.2686], ["O", "4e", 0.1551, 0.7448, 0.31], ["O", "4e", 0.1612, 0.1257, 0.5571], ["O", "4e", 0.1712, 0.6969, 0.0971], ["O", "4e", 0.2627, 0.0951, 0.8341], ["O", "4e", 0.3089, 0.562, 0.9621], ["O", "4e", 0.3866, 0.5942, 0.5346], ["O", "4e", 0.4088, 0.6007, 0.8361], ["O", "4e", 0.4512, 0.2241, 0.3082], ["O", "4e", 0.457, 0.5089, 0.2774]], "relaxed_in": "r²SCAN", "starting_structure": "a calculated one from the Materials Project"}, "ground_state": {"method": "r²SCAN", "program": "our DFT code", "energy_above_hull_meV_per_atom": 19, "magnetic_order": "none"}, "run_times": {"this_property": ["Our DFT code, r²SCAN single point with Bader charges (80 atoms, 36 k-points): 75 s on 16 vCPUs (AMD EPYC)."]}}